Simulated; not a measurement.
{"formula": "LaNd5N6", "space_group": "C2/m", "property": "orbital make-up of the electronic states", "method": {"name": "r²SCAN, with Löwdin's projections of the states", "program": "our DFT code", "known_error": "In our tests on 61 crystals, our DFT code and VASP agreed within 0.05 eV on a centre and 1 point on a share nine times in ten, but another choice of orbitals often changes a share by 10 to 60% of itself, and typically moves a centre by 0.1 eV, or by 0.3 for an early metal's d and 0.7 for a metal's p."}, "notes": ["Our DFT code projects the states on free atoms' orbitals, made orthogonal by Löwdin's method, and our own script averages over energy, so counts and shares are approximate.", "A shell's centre is the mean energy of the middle 80% of its filled states, over all its element's atoms, and its marks are the means around their 10% and 90% points. Its count includes its share of the bonds, so a formally empty shell has one too.", "What a shell has below the lowest energy that is counted, as in the 2s bands of N, O and F, is left out, so its count can be short.", "Energies are from the valence-band top, and states are counted down to −12 eV. A shell may have gaps between its marks, so its centre is a mean and needn't be a level. Weight in a distant band can pull a mark far out, and the centre too.", "The shares of the highest filled and the lowest empty state are means over any states that are degenerate with them. Those within 0.3 eV can differ, since a flatter band nearby can outweigh that state.", "The rest of the states lies in shells that aren't named, such as most elements' outer s, or in no orbital, as between the atoms. Most metals' empty p shells aren't projected on, so their neighbours' counts and shares take in part of that weight.", "The d shells of La and Nd are wide enough to take in part of the neighbours' states, so their weight in the filled states can be too high.", "The f shell of La is empty in the free atom, so its count is mixed in from other states, and its weight in the filled states depends much on the projection.", "The remaining notes are on the crystal's structure and ground state.", "Nd is calculated as trivalent, with its 4f electrons held in the core, so their moment and levels are left out. Its PAW file is pslibrary's, regenerated with an added f projector that was set by agreement with VASP."], "caution": "The crystal's structure or ground state is in some doubt; see the notes after the results.", "values": {"filled_shells": {"La 5d": {"electrons_per_atom": 1.5, "centre_eV": -1.62, "lower_mark_eV": -3.0, "upper_mark_eV": -0.7}, "La 4f": {"electrons_per_atom": 0.2, "centre_eV": -1.16, "lower_mark_eV": -5.2, "upper_mark_eV": -0.3}, "Nd 5d": {"electrons_per_atom": 1.6, "centre_eV": -1.64, "lower_mark_eV": -4.7, "upper_mark_eV": -0.7}, "N 2p": {"electrons_per_atom": 4.1, "centre_eV": -1.37, "lower_mark_eV": -2.4, "upper_mark_eV": -0.5}}, "shares_within_0.3_eV_of_the_valence_band_top_percent": {"N 2p": 84, "Nd 5d": 8, "La 4f": 2, "La 5d": 2, "the rest": 4}, "shares_within_0.3_eV_of_the_conduction_band_bottom_percent": {"Nd 5d": 67, "N 2p": 17, "La 5d": 14, "La 4f": 1, "the rest": 1}, "shares_of_the_highest_filled_state_percent": {"N 2p": 91, "La 4f": 2, "the rest": 6}, "shares_of_the_lowest_empty_state_percent": {"Nd 5d": 82, "La 5d": 17}}, "structure": {"cell": {"a": 6.345, "b": 10.99, "c": 6.343, "beta": 109.45}, "sites": [["La", "2a", 0, 0, 0], ["Nd", "2d", 0, 0.5, 0.5], ["Nd", "4g", 0, 0.3335, 0], ["Nd", "4h", 0, 0.1675, 0.5], ["N", "4i", 0.253, 0, 0.7494], ["N", "8j", 0.2477, 0.3318, 0.7483]], "relaxed_in": "r²SCAN", "starting_structure": "a calculated one from the Alexandria database"}, "ground_state": {"method": "r²SCAN", "program": "our DFT code", "energy_above_hull_meV_per_atom": 4, "magnetic_order_without_4f_moments": "none"}, "notes_on_the_results": {"notes": ["The remaining notes are on the crystal's structure and ground state.", "In r²SCAN, a gap as narrow as this crystal's is often half the real one, or less."]}, "run_times": {"this_property": ["Our DFT code, r²SCAN single point with density of states (12 atoms, 180 k-points, 1,210-point k-mesh for the density of states): 34 s on 16 vCPUs (Intel Xeon)."]}}